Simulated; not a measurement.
{"formula": "LiCrGe2O6", "space_group": "P2_1/c", "property": "relaxed structure and ground state", "method": {"name": "optB88-vdW", "program": "VASP 6.6.1", "in_general": "The crystal is relaxed with density functional theory in VASP, a plane-wave PAW code, using optB88-vdW, a nonlocal van der Waals functional, with spin. DFT starts from a learned potential's guess (PET-MAD or PET-OMat) where that lies near the starting structure, and from the starting structure too where the guess goes far. A few collinear magnetic orders are tried wherever a moment survives, and the relaxation keeps the starting symmetry unless such an order lowers it. All this is at 0 K, for perfectly ordered crystals, without zero-point energy, spin–orbit coupling or a Hubbard U. VASP gives the energies, forces and stresses, and our own optimiser moves the atoms and the cell, with the stress corrected for the finite cutoff.", "caveats": ["This functional's exchange is a GGA's, which makes a magnetic insulator's gap far too narrow, or closes it. In our test rev-vdW-DF2 gave NiCl₂ 1.0 eV, where HSE06 gave 4.2."]}, "notes": ["This functional's exchange is a GGA's, which makes a magnetic insulator's gap far too narrow, or closes it. In our test rev-vdW-DF2 gave NiCl₂ 1.0 eV, where HSE06 gave 4.2."], "structure": {"cell": {"a": 9.636, "b": 8.753, "c": 5.356, "beta": 103.08}, "sites": [["Li", "4e", 0.2421, 0.0119, 0.458], ["Cr", "4e", 0.2485, 0.6601, 0.4563], ["Ge", "4e", 0.0549, 0.158, 0.8293], ["Ge", "4e", 0.4534, 0.1548, 0.2266], ["O", "4e", 0.1137, 0.1824, 0.1688], ["O", "4e", 0.1337, 0.5056, 0.2394], ["O", "4e", 0.1363, 0.667, 0.7374], ["O", "4e", 0.3564, 0.665, 0.1784], ["O", "4e", 0.3812, 0.2039, 0.4958], ["O", "4e", 0.3861, 0.5289, 0.6672]], "relaxed_in": "optB88-vdW", "starting_structure": "a measured one from the Crystallography Open Database", "before_relaxation": {"space_group": "P2_1/c", "cell": {"a": 9.52, "b": 8.719, "c": 5.341, "beta": 103.15}, "sites": [["Li", "4e", 0.2429, 0.0141, 0.4639], ["Cr", "4e", 0.2487, 0.6599, 0.4614], ["Ge", "4e", 0.0542, 0.1584, 0.8246], ["Ge", "4e", 0.4532, 0.1556, 0.2266], ["O", "4e", 0.1129, 0.1891, 0.1577], ["O", "4e", 0.1308, 0.5072, 0.2447], ["O", "4e", 0.1359, 0.6679, 0.7409], ["O", "4e", 0.3573, 0.6675, 0.1841], ["O", "4e", 0.3824, 0.2094, 0.4903], ["O", "4e", 0.3858, 0.5259, 0.6688]]}}, "values": {"volume_Å3_per_atom": 11.0, "density_g_per_cm3": 4.53, "formation_energy_eV_per_atom": -1.999, "band_gap_eV": 1.85, "least_direct_gap_eV": 1.85, "magnetic_order": "antiferromagnetic", "net_spin_moment_μB_per_formula_unit": 0.0, "largest_atomic_spin_moment_μB": 2.31}, "measured": ["Measured at 295 K: a = 9.520 Å, b = 8.719 Å, c = 5.341 Å and β = 103.15° (Redhammer et al., Acta Crystallographica C, 2008; COD 2016855). The relaxed volume is 1.9% larger. In the measured cell, the relaxed fractional coordinates put every atom within 0.09 Å of its measured place."], "notes_on_the_results": {"notes": ["Relaxed LiCrGe₂O₆: space group P2_1/c, 40 atoms in the primitive cell, 11.00 Å³ per atom, 4.53 g/cm³", "Neighbours: Li has 6 O at 2.02 to 2.34 Å [LiO₆ octahedron, uneven bonds, angles 74 to 114°]. Cr has 6 O at 1.92 to 2.07 Å [CrO₆ octahedron, angles 81 to 99°]. Ge1 and Ge2 have 4 O at 1.74 to 1.80 Å [GeO₄ tetrahedron, angles 100 to 118°]. O1 and O5 have 2 Ge at 1.78 to 1.80 Å (121 to 124° apart) and 1 Li at 2.13 to 2.30 Å. O2 has 1 Ge at 1.74 Å, 1 Cr at 1.95 Å and 1 Li at 2.02 Å. O3 and O4 have 1 Ge at 1.79 to 1.80 Å, 2 Cr at 2.00 to 2.07 Å and 1 Li at 2.08 to 2.10 Å. O6 has 1 Ge at 1.74 Å, 1 Cr at 1.92 Å (Ge–O–Cr 147°) and 1 Li at 2.34 Å. The shortest Li–Ge distance is 2.90 Å, Li–Cr 3.05 Å, Cr–Cr 3.11 Å, Ge–Ge 3.12 Å and Cr–Ge 3.24 Å.", "Formation energy: −1.999 eV per atom, from bcc Li (space group Im-3m), antiferromagnetic bcc Cr (space group Im-3m), Ge (space group Fd-3m) and O₂ molecules.", "Magnetism: antiferromagnetic, with no net moment. Spins are opposed in all of the Cr–Cr pairs at 3.11 Å. The spins form alternating (1 0 −1) layers, 2.5 Å apart. The moments within atomic spheres, whose radii are about 0.4 of each atom's shortest bond and so grow with it, are Cr ±2.31 μB.", "This is the lowest state found from 13 collinear starts. On the structure relaxed from parallel spins, rougher runs with fewer k-points give the states these energies in meV per Cr, by the share of Cr–Cr pairs that are opposed: half at 3.12 Å, none at 5.51 Å and all at 5.64 Å, −6.0; half at 3.12 Å, all at 5.51 Å and all at 5.64 Å, −5.0; half at 3.12 Å, all at 5.51 Å and none at 5.64 Å, −4.3; half at 3.12 Å, none at 5.51 Å and none at 5.64 Å, −3.4; this order (all at 3.12 Å, all at 5.51 Å and all at 5.64 Å), −3.2; parallel, 0. With each relaxed and with the full k-points, this state lies 4.8 meV per Cr below parallel spins. The order that is lowest in the list ends 1.4 meV per Cr above this one. The list leaves out further states, from −2.5 up.", "Band gap (optB88-vdW): 1.85 eV, direct, at Γ. The valence bands are as high at the zone-boundary point k = (0.5, 0, −0.5), to within 0.01 eV. Here k is in the reciprocal axes of the conventional cell."]}, "run_times": {"this_calculation": ["VASP, optB88-vdW single point, 21 runs: from 2.4 min (40 atoms, 12 k-points, light settings) to 65 min (80 atoms, 3×3×3 k-mesh, spin-polarised) on 32 vCPUs, summing to 6.3 h.", "The learned potential PET-OMat, finite-difference Hessian to precondition DFT's relaxation, 4 runs: from 16 s to 34 s (both of those: 40 atoms) on 4 vCPUs, summing to 99 s.", "VASP, optB88-vdW relaxation, 5 runs (spin-polarised): from 19 min (40 atoms, 16 k-points, 4 steps) to 1.9 h (80 atoms, 8 k-points, 4 steps) on 32 vCPUs, summing to 4.6 h.", "VASP, optB88-vdW single point with band energies (40 atoms, 54 k-points, bands at 87 k-points, spin-polarised): 52 min on 32 vCPUs (Intel Xeon).", "Together these used 378 vCPU-hours."]}}